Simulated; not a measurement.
{"material": "Ti₃Pt on AlGaN₂(10-10)", "family": "contacts to nitride semiconductors", "design": {"semiconductor": "AlGaN2", "face": "(10-10)", "contact": "Ti3Pt"}, "name": "Ti₃Pt on AlGaN₂(10-10)", "semiconductor": "AlGaN2", "semiconductor_face": "(10-10)", "contact": "Ti3Pt", "contact_structure": "relaxed from COD 1523943", "contact_space_group": "Pm-3n", "spin": "none, so any magnetic order is left out", "terminating_element": null, "segregated_element": null, "method": "Periodic cells of alternating semiconductor and contact, each with two interfaces and its own orientation of the contact, which takes the strain. The learned potential PET-MAD chose each cell's endings and arrangement. Our DFT code then relaxed all but the semiconductor's middle in r²SCAN (PAW, 480 eV). A barrier joins r²SCAN's Fermi level to the bulk's HSE06 band edges through the electrostatic potential in that middle, with spin–orbit coupling in the valence edge. It is the named face's, and the interface energy is the mean of that face's and the opposite one's. The interface energy is against the bulk semiconductor and the strained contact, whose strain energy is the learned potential's, at the chemical potentials given, which are in the middle of any range that is left free, and against the pure element for any added atoms. That with no reservoir has each cell at the potentials that favour it least, of those that the two crystals allow with the difference between the two mixed elements held as given. A relaxation has settled once its forces are under 0.12 eV/Å and the next step promises under 0.03 eV, or once they are under 0.35 eV/Å and two steps have gained under 0.03 eV.", "check_against_measurements": {"summary": "This method failed its comparison with measurements on such contacts. Against published electron barriers of 13 contacts on GaN and AlN, it was 1.16 eV off (root mean square), though studies of n-type and p-type layers differ by more than that among themselves. Within one study, the difference between two contacts was 1.00 eV off, which is worse than the 0.42 eV of predicting none. AlGaN₂, BN, most compounds and interface energies are unchecked. That comparison came before the search was made to favour stoichiometric faces, and a rerun of most of its cases was still worse than predicting none. The calculated gaps of GaN and AlN are 3.15 and 5.61 eV, against a measured 3.43 (Liu et al., MRS Proceedings) and 6.02 (Physical Review B 82, 075208, 2010). So these values are this method's, and aren't known to be a real contact's.", "properties": {}}, "notes": ["this face is nonpolar, but the ordered crystal's two sides differ, so the barrier is one side's, and is rough, as the potential's slope in the semiconductor's middle is followed in a straight line to the face", "every interface is clean and at 0 K; the search lets the outer 3 to 4 Å of each crystal mix, which for a reactive metal can take up most or all of the contact, as that may be only 11 Å thick", "the search is short and can miss the lowest arrangement, and the barriers have no image lowering or band bending", "the k-mesh is shifted to leave out the zone's centre, so states at a band's very edge aren't sampled; a negative barrier means that the Fermi level lies in the band, and its size is rough", "VASP supplied the band edges' small steps from the k-mesh to the true extrema, and the spin–orbit shift", "the two mixed elements' chemical potentials differ as the energies of formation of AlN and GaN do, or as nearly as the contact allows", "in choosing the cells, any more or less N than a stoichiometric face has was priced at whichever end of the semiconductor's range of chemical potentials favours it least", "AlGaN₂ is an ordered crystal, which stands for the alloy with equal parts"], "caution": "Some of these results are doubtful; see the notes after them.", "electron_barrier_eV": 1.15, "hole_barrier_eV": 3.04, "hse06_band_gap_eV": 4.18, "interface_energy_J_per_m2": -0.36, "interface_energy_with_no_reservoir_J_per_m2": 0.07, "values_are": "means over the cells", "cells_without_a_result": 0, "barrier_standard_error_eV": 0.27, "barrier_standard_error_is": "from the 0.27 eV by which such a contact's cells usually scatter", "chemical_potentials_against_the_elements_eV": {"Al": -2.6, "Ga": -0.65, "N": -0.65, "Ti": -0.47, "Pt": -1.4}, "cells": [{"contact_face": "(100)", "contact_strains_percent": [1.5, -6.1], "area_angstrom2": 48.1, "formula": "Al24Ga27N55Pt12Ti36", "electron_barrier_eV": 1.15, "hole_barrier_eV": 3.04, "interface_energy_J_per_m2": -0.36, "rough_electron_barrier_at_the_opposite_face_eV": 1.53, "k_mesh": [6, 4, 1], "largest_force_eV_per_angstrom": 0.079, "relaxation_settled": true, "thickest_mixed_layer_angstrom": 1.0, "contact_atoms": 48, "contact_atoms_over_3.6_angstrom_from_the_semiconductors": 31, "structure_from_the_learned_potential": {"lattice_angstrom": [[0.0, 5.098, 0.0], [-9.436, 0.0, 0.0], [-3.534, 0.557, 40.329]], "species": ["Ti", "Ti", "Pt", "Ti", "Ti", "Pt", "Ti", "Ti", "Pt", "Pt", "Ti", "Ti", "Ti", "Ga", "N", "N", "N", "Ga", "Ga", "N", "Al", "Al", "Al", "N", "N", "N", "N", "Ga", "Ga", "N", "Ga", "Al", "N", "Al", "N", "Al", "N", "Ga", "N", "Ga", "N", "Ga", "N", "Al", "N", "Al", "N", "Al", "N", "Ga", "N", "Ga", "N", "Ga", "N", "Al", "N", "Al", "N", "Al", "N", "Ga", "N", "Ga", "N", "Ga", "N", "Al", "N", "Al", "N", "Al", "N", "Ga", "N", "Ga", "N", "Ga", "N", "Al", "N", "Al", "N", "Al", "N", "Ga", "N", "Ga", "N", "Ga", "N", "Al", "Al", "Al", "N", "N", "N", "N", "Ga", "N", "N", "Ga", "Ga", "Al", "Al", "Al", "N", "N", "N", "N", "Ga", "N", "Ga", "N", "Ga", "Ti", "N", "N", "Ti", "N", "Ti", "N", "Ti", "Ti", "Ti", "Pt", "Pt", "Ti", "Ti", "Ti", "Ti", "Ti", "Ti", "Ti", "Pt", "Pt", "Ti", "Ti", "Pt", "Pt", "Ti", "Ti", "Ti", "Ti", "Ti", "Ti", "Ti", "Ti", "Ti", "Ti", "Pt", "Pt", "Ti", "Ti"], "cartesian_positions_angstrom": [[-7.091, 1.906, -14.68], [-2.356, 1.908, -14.688], [-4.721, 0.623, -14.715], [-7.159, 4.433, -14.645], [-2.288, 4.432, -14.655], [-9.442, 0.607, -14.55], [-4.722, 3.208, -13.495], [-0.004, 2.958, -13.037], [-2.601, 3.201, -12.297], [-6.84, 3.2, -12.293], [-6.356, 0.57, -11.559], [-3.082, 0.566, -11.56], [0.002, 0.344, -11.567], [-4.719, 2.832, -10.658], [-4.717, 0.678, -10.496], [-1.562, 0.542, -10.371], [-7.871, 0.543, -10.369], [-8.134, 2.579, -10.383], [-1.312, 2.577, -10.385], [-4.719, 3.242, -8.742], [-4.717, 5.136, -8.652], [-7.864, 5.082, -8.566], [-1.57, 5.082, -8.568], [-7.891, 3.199, -8.588], [-1.546, 3.198, -8.589], [-6.277, 0.584, -7.731], [-3.157, 0.584, -7.732], [-6.27, 2.548, -7.758], [-3.167, 2.547, -7.758], [-9.436, 0.57, -7.688], [-9.436, 2.521, -7.646], [-6.284, 0.009, -5.895], [-6.286, 3.209, -5.939], [-3.151, 0.009, -5.895], [-3.151, 3.209, -5.939], [-9.436, 0.005, -5.866], [-9.437, 3.217, -5.878], [-7.864, 2.55, -4.994], [-7.864, 0.584, -4.994], [-4.718, 2.55, -4.994], [-4.718, 0.584, -4.994], [-1.573, 2.55, -4.994], [-1.573, 0.584, -4.994], [-4.718, 0.012, -3.178], [-4.718, 3.217, -3.178], [-1.573, 0.012, -3.178], [-1.573, 3.217, -3.178], [-7.864, 0.012, -3.178], [-7.864, 3.217, -3.178], [-6.291, 2.55, -2.27], [-6.291, 0.584, -2.27], [-3.145, 2.55, -2.27], [-3.145, 0.584, -2.27], [-9.436, 2.55, -2.27], [-9.436, 0.584, -2.27], [-3.145, 0.012, -0.454], [-3.145, 3.217, -0.454], [-9.436, 0.012, -0.454], [-9.436, 3.217, -0.454], [-6.291, 0.012, -0.454], [-6.291, 3.217, -0.454], [-4.718, 2.55, 0.454], [-4.718, 0.584, 0.454], [-1.573, 2.55, 0.454], [-1.573, 0.584, 0.454], [-7.864, 2.55, 0.454], [-7.864, 0.584, 0.454], [-1.573, 0.012, 2.27], [-1.573, 3.217, 2.27], [-7.864, 0.012, 2.27], [-7.864, 3.217, 2.27], [-4.718, 0.012, 2.27], [-4.718, 3.217, 2.27], [-3.145, 2.55, 3.178], [-3.145, 0.584, 3.178], [-9.436, 2.55, 3.178], [-9.436, 0.584, 3.178], [-6.291, 2.55, 3.178], [-6.291, 0.584, 3.178], [-9.436, 0.012, 4.994], [-9.436, 3.217, 4.994], [-6.291, 0.012, 4.994], [-6.291, 3.217, 4.994], [-3.145, 0.012, 4.994], [-3.145, 3.217, 4.994], [-1.57, 2.553, 5.89], [-1.57, 0.588, 5.912], [-7.863, 2.551, 5.886], [-7.864, 0.588, 5.91], [-4.72, 2.552, 5.887], [-4.722, 0.588, 5.908], [-4.729, 5.105, 7.698], [-7.861, 5.103, 7.703], [-1.562, 5.107, 7.706], [-7.861, 3.213, 7.722], [-4.729, 3.214, 7.727], [-1.563, 3.214, 7.735], [-3.152, 0.588, 8.601], [-3.149, 2.548, 8.589], [-9.422, 0.581, 8.642], [-6.3, 0.577, 8.641], [-9.421, 2.545, 8.616], [-6.3, 2.541, 8.614], [-3.167, 5.116, 10.371], [-9.396, 5.107, 10.431], [-6.315, 5.099, 10.431], [-3.158, 3.227, 10.44], [-6.312, 3.208, 10.461], [-9.395, 3.214, 10.468], [-1.583, 0.633, 11.247], [-1.562, 2.6, 11.291], [-4.724, 0.609, 11.302], [-4.736, 2.57, 11.328], [-7.848, 0.571, 11.428], [-7.843, 2.544, 11.42], [-1.703, 0.158, 13.126], [-1.481, 3.28, 13.138], [-4.834, 3.193, 13.173], [-4.757, 0.088, 13.221], [-7.8, 3.123, 13.322], [-7.81, 5.129, 13.44], [-0.088, 0.701, 14.055], [-3.149, 2.949, 14.107], [-9.432, 2.665, 14.315], [-6.202, 2.726, 14.566], [-3.308, 0.815, 15.361], [-6.097, 0.102, 15.542], [-0.842, 5.144, 15.811], [-8.184, 3.777, 16.656], [-3.547, 3.651, 16.607], [-2.373, 1.207, 17.978], [-7.125, 1.231, 17.744], [-4.73, 1.173, 17.762], [-9.398, 1.296, 18.067], [-1.16, 3.731, 18.023], [-5.89, 3.697, 17.931], [-3.556, 3.723, 19.179], [-8.239, 3.779, 19.263], [-3.55, 1.172, 20.5], [-8.24, 1.19, 20.521], [-1.193, 2.451, 20.568], [-5.895, 2.456, 20.472], [-1.2, 4.983, 20.526], [-5.883, 4.996, 20.455], [-3.562, 3.712, 21.796], [-8.24, 3.731, 21.8], [-2.38, 1.158, 23.11], [-7.059, 1.175, 23.073], [-4.705, 1.163, 23.096], [-9.441, 1.173, 23.086], [-1.209, 3.723, 23.097], [-5.869, 3.724, 23.084], [-3.532, 3.706, 24.469], [-8.262, 3.742, 24.301]]}, "structure_relaxed_in_r2scan": {"lattice_angstrom": [[0.0, 5.098, 0.0], [-9.436, 0.0, 0.0], [-3.493, 0.573, 40.197]], "species": ["Ti", "Ti", "Pt", "Ti", "Ti", "Pt", "Ti", "Ti", "Pt", "Pt", "Ti", "Ti", "Ti", "Ga", "N", "N", "N", "Ga", "Ga", "N", "Al", "Al", "Al", "N", "N", "N", "N", "Ga", "Ga", "N", "Ga", "Al", "N", "Al", "N", "Al", "N", "Ga", "N", "Ga", "N", "Ga", "N", "Al", "N", "Al", "N", "Al", "N", "Ga", "N", "Ga", "N", "Ga", "N", "Al", "N", "Al", "N", "Al", "N", "Ga", "N", "Ga", "N", "Ga", "N", "Al", "N", "Al", "N", "Al", "N", "Ga", "N", "Ga", "N", "Ga", "N", "Al", "N", "Al", "N", "Al", "N", "Ga", "N", "Ga", "N", "Ga", "N", "Al", "Al", "Al", "N", "N", "N", "N", "Ga", "N", "N", "Ga", "Ga", "Al", "Al", "Al", "N", "N", "N", "N", "Ga", "N", "Ga", "N", "Ga", "Ti", "N", "N", "Ti", "N", "Ti", "N", "Ti", "Ti", "Ti", "Pt", "Pt", "Ti", "Ti", "Ti", "Ti", "Ti", "Ti", "Ti", "Pt", "Pt", "Ti", "Ti", "Pt", "Pt", "Ti", "Ti", "Ti", "Ti", "Ti", "Ti", "Ti", "Ti", "Ti", "Ti", "Pt", "Pt", "Ti", "Ti"], "cartesian_positions_angstrom": [[-7.029, 1.973, -14.603], [-2.393, 1.971, -14.612], [-4.713, 0.735, -14.581], [-7.193, 4.479, -14.6], [-2.232, 4.476, -14.619], [-9.432, 0.613, -14.37], [-4.713, 3.484, -13.4], [0.001, 2.988, -12.979], [-2.565, 3.238, -12.261], [-6.864, 3.236, -12.254], [-6.343, 0.652, -11.542], [-3.092, 0.651, -11.546], [0.0, 0.308, -11.551], [-4.717, 2.861, -10.67], [-4.716, 0.726, -10.467], [-1.571, 0.556, -10.351], [-7.866, 0.555, -10.35], [-8.168, 2.572, -10.384], [-1.269, 2.572, -10.385], [-4.718, 3.262, -8.729], [-4.718, 5.152, -8.66], [-7.862, 5.082, -8.571], [-1.574, 5.082, -8.572], [-7.891, 3.201, -8.575], [-1.545, 3.201, -8.576], [-6.277, 0.596, -7.718], [-3.158, 0.596, -7.718], [-6.268, 2.557, -7.771], [-3.168, 2.557, -7.771], [-9.436, 0.576, -7.678], [-9.436, 2.527, -7.646], [-6.284, 0.01, -5.906], [-6.286, 3.209, -5.926], [-3.152, 0.01, -5.906], [-3.15, 3.209, -5.926], [-9.436, 0.005, -5.878], [-9.436, 3.217, -5.861], [-7.864, 2.55, -4.994], [-7.864, 0.584, -4.994], [-4.718, 2.55, -4.994], [-4.718, 0.584, -4.994], [-1.573, 2.55, -4.994], [-1.573, 0.584, -4.994], [-4.718, 0.012, -3.178], [-4.718, 3.217, -3.178], [-1.573, 0.012, -3.178], [-1.573, 3.217, -3.178], [-7.864, 0.012, -3.178], [-7.864, 3.217, -3.178], [-6.291, 2.55, -2.27], [-6.291, 0.584, -2.27], [-3.145, 2.55, -2.27], [-3.145, 0.584, -2.27], [-9.436, 2.55, -2.27], [-9.436, 0.584, -2.27], [-3.145, 0.012, -0.454], [-3.145, 3.217, -0.454], [-9.436, 0.012, -0.454], [-9.436, 3.217, -0.454], [-6.291, 0.012, -0.454], [-6.291, 3.217, -0.454], [-4.718, 2.55, 0.454], [-4.718, 0.584, 0.454], [-1.573, 2.55, 0.454], [-1.573, 0.584, 0.454], [-7.864, 2.55, 0.454], [-7.864, 0.584, 0.454], [-1.573, 0.012, 2.27], [-1.573, 3.217, 2.27], [-7.864, 0.012, 2.27], [-7.864, 3.217, 2.27], [-4.718, 0.012, 2.27], [-4.718, 3.217, 2.27], [-3.145, 2.55, 3.178], [-3.145, 0.584, 3.178], [-9.436, 2.55, 3.178], [-9.436, 0.584, 3.178], [-6.291, 2.55, 3.178], [-6.291, 0.584, 3.178], [-9.436, 0.012, 4.994], [-9.436, 3.217, 4.994], [-6.291, 0.012, 4.994], [-6.291, 3.217, 4.994], [-3.145, 0.012, 4.994], [-3.145, 3.217, 4.994], [-1.57, 2.551, 5.901], [-1.57, 0.588, 5.902], [-7.862, 2.549, 5.897], [-7.863, 0.587, 5.9], [-4.722, 2.55, 5.898], [-4.722, 0.588, 5.899], [-4.734, 5.108, 7.712], [-7.862, 5.106, 7.712], [-1.563, 5.11, 7.717], [-7.86, 3.213, 7.71], [-4.735, 3.213, 7.718], [-1.563, 3.213, 7.724], [-3.153, 0.591, 8.588], [-3.153, 2.549, 8.596], [-9.421, 0.583, 8.629], [-6.304, 0.582, 8.638], [-9.417, 2.545, 8.626], [-6.305, 2.544, 8.636], [-3.163, 5.12, 10.39], [-9.394, 5.107, 10.456], [-6.329, 5.104, 10.465], [-3.163, 3.232, 10.409], [-6.321, 3.211, 10.46], [-9.39, 3.214, 10.445], [-1.577, 0.629, 11.228], [-1.566, 2.581, 11.266], [-4.731, 0.616, 11.286], [-4.731, 2.569, 11.323], [-7.858, 0.57, 11.44], [-7.856, 2.535, 11.442], [-1.714, 0.178, 13.146], [-1.48, 3.282, 13.052], [-4.832, 3.233, 13.146], [-4.648, 0.132, 13.216], [-7.83, 3.124, 13.321], [-7.88, 5.176, 13.533], [-0.123, 0.804, 14.111], [-3.129, 2.971, 14.048], [-9.492, 2.8, 14.308], [-6.209, 2.856, 14.498], [-3.316, 0.921, 15.379], [-6.098, 0.284, 15.456], [-0.832, 5.201, 15.82], [-8.064, 3.918, 16.648], [-3.568, 3.738, 16.551], [-2.331, 1.325, 18.002], [-7.077, 1.336, 17.784], [-4.697, 1.27, 17.777], [-9.356, 1.347, 18.169], [-1.103, 3.785, 17.993], [-5.825, 3.81, 17.905], [-3.463, 3.78, 19.162], [-8.213, 3.852, 19.241], [-3.498, 1.235, 20.47], [-8.188, 1.264, 20.525], [-1.146, 2.527, 20.586], [-5.846, 2.549, 20.436], [-1.164, 5.03, 20.529], [-5.814, 5.059, 20.435], [-3.512, 3.743, 21.748], [-8.187, 3.82, 21.754], [-2.335, 1.198, 23.083], [-7.002, 1.267, 23.046], [-4.663, 1.202, 23.051], [-9.394, 1.251, 23.069], [-1.171, 3.783, 23.078], [-5.805, 3.786, 23.052], [-3.487, 3.692, 24.441], [-8.203, 3.828, 24.289]]}}], "notes_on_the_results": {"notes": ["in cell 1 the two interfaces together hold much more N than the semiconductor's formula gives, as the search could add and remove atoms; a real contact with less N to draw on could have another barrier", "a negative interface energy may mean that the two crystals gain by reacting, or may come from where a free chemical potential was put in its range. The barrier is that of the arrangements found, and another search could give a different one", "the search could add or remove atoms at the chemical potentials given, as if from a reservoir, and the interface energy includes what that gained; had the two crystals been their only source, with pure elements left over or the alloy's proportions shifted, the same cells would give 0.07 J/m², or less if those elements reacted in turn"]}, "run_times": ["structure search with the learned potential PET-MAD (154 atoms): 656 s on 16 vCPUs (AMD EPYC).", "r²SCAN relaxation in our DFT code (154 atoms): 445 s on 16 vCPUs (AMD EPYC).", "r²SCAN single point in our DFT code (154 atoms): 1,382 s on 16 vCPUs (AMD EPYC)."]}